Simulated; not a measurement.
{"formula": "Sc3Ag", "space_group": "Immm", "property": "orbital make-up of the electronic states", "method": {"name": "r²SCAN, with Löwdin's projections of the states", "program": "our DFT code", "known_error": "In our tests on 61 crystals, our DFT code and VASP agreed within 0.05 eV on a centre and 1 point on a share nine times in ten, but another choice of orbitals often changes a share by 10 to 60% of itself, and typically moves a centre by 0.1 eV, or by 0.3 for an early metal's d and 0.7 for a metal's p."}, "notes": ["Our DFT code projects the states on free atoms' orbitals, made orthogonal by Löwdin's method, and our own script averages over energy, so counts and shares are approximate.", "A shell's centre is the mean energy of the middle 80% of its filled states, over all its element's atoms, and its marks are the means around their 10% and 90% points. Its count includes its share of the bonds, so a formally empty shell has one too.", "Energies are from the Fermi level, and states are counted down to −12 eV, or −17 for Sc 3d. A shell may have gaps between its marks, so its centre is a mean and needn't be a level. Weight in a distant band can pull a mark far out, and the centre too.", "Densities of states are of both spins, and are converged to about 5%, except beside narrow peaks and in dips. Those at the Fermi level are averaged over about 0.1 eV, so beside a steep edge they take in its tail.", "The rest of the states lies in shells that aren't named, such as most elements' outer s, or in no orbital, as between the atoms. Most metals' empty p shells aren't projected on, so their neighbours' counts and shares take in part of that weight.", "The d shell of Sc is wide enough to take in part of the neighbours' states, so its weight in the filled states and at the Fermi level can be too high."], "structure": {"cell": {"a": 3.502, "b": 4.907, "c": 10.358}, "sites": [["Sc", "2a", 0, 0, 0], ["Sc", "4j", 0.5, 0, 0.28], ["Ag", "2c", 0.5, 0.5, 0]], "relaxed_in": "r²SCAN", "starting_structure": "a calculated one from the Alexandria database"}, "values": {"filled_shells": {"Sc 3d": {"electrons_per_atom": 1.9, "centre_eV": -0.97, "lower_mark_eV": -3.4, "upper_mark_eV": -0.2}, "Ag 4d": {"electrons_per_atom": 9.7, "centre_eV": -5.33, "lower_mark_eV": -5.6, "upper_mark_eV": -5.1}}, "states_at_the_fermi_level_per_eV_per_atom": 1.08, "mean_states_per_eV_per_atom_in_ranges_from_the_fermi_level": {"−1.5 to 0 eV": 0.91, "−0.3 to 0 eV": 1.19, "0 to 0.3 eV": 0.94, "0 to 1.5 eV": 1.2}, "shares_at_the_fermi_level_percent": {"Sc 3d": 82, "Ag 4d": 2, "the rest": 16}, "states_at_the_fermi_level_per_eV_per_atom_of_its_element": {"Sc 3d": 1.17, "Ag 4d": 0.091}}, "ground_state": {"method": "r²SCAN", "program": "our DFT code", "energy_above_hull_meV_per_atom": 49, "magnetic_order": "none"}, "notes_on_the_results": {"notes": ["Within 1.5 eV of the Fermi level the density of states, per eV and atom and averaged over about 0.1 eV, is highest (1.76) at +0.70 eV. It stays above half of that from +0.33 to +1.28 eV. Within 1.5 eV of the Fermi level it is lowest (0.47) at the lower end of that range.", "The remaining notes are on the crystal's structure and ground state.", "Another structure of this formula, one from Alexandria in space group Imma, lies 32 meV per atom below the crystal."]}, "run_times": {"this_property": ["Our DFT code, r²SCAN single point with density of states (4 atoms, 11×11×11 k-mesh, 20×20×20 k-mesh for the density of states): 15 s on 16 vCPUs (AMD EPYC)."]}}